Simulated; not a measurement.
{"property": "adsorption energy", "adsorbate": "ZnEt2", "adsorbate_name": "diethylzinc", "adsorbate_formula": "C4H10Zn", "surface": "bare α-Al₂O₃(0001)", "series": ["Adsorption of ZnEt2 on bare oxides, changing the oxide", "Adsorption of ZnEt2 on bare Al₂O₃, changing its form and face", "Adsorption of ZnEt2 on α-Al₂O₃(0001), changing how the surface is ended"], "definition": "The energy of the slab with one adsorbate, less those of the relaxed clean slab and the free adsorbate, so that a negative one means binding. It has no zero-point, thermal or spin–orbit term.", "method": "Plane-wave PAW DFT, with a dipole correction and Gaussian smearing of 0.01 eV, extrapolated to none. r²SCAN+rVV10 relaxed the slabs at a cutoff of 570 eV with the Γ point. rev-vdW-DF2, RPBE-D3, HSE06-D3 and ωB97M-V are self-consistent single points on those structures, at 510 eV (570 for ωB97M-V). D3 is the dftd3 library's, with zero damping for RPBE and Becke–Johnson damping for HSE06. The free adsorbate is in a box, at Γ, relaxed from a conformer that the learned potential OrbMol chose. The DFT code's cutoffs are the middle of a smooth edge, and its single points have its search for lower electronic states. The slab's runs have no spin, and that with the adsorbate was tested for a magnetic state.", "slab": "The slab was cut from the bulk crystal, with 4 Al–O₃–Al layers, of which the lowest is held. Its back is bare and relaxed. Its cell has 56 Al and 84 O, and one adsorbate on one side, which is 0.73 per nm².", "search": "The learned potential PET-MAD with D3 and another learned potential proposed poses from 240 starts and 48 further moves. DFT took a few steps in 12 trials, and went on to relax 6. The search was for the whole molecule, and didn't look for its reactions, whose products may lie much lower. Starts were put in contact, so a barrier may lie between the gas and a structure here.", "known_errors": "Against 25 measured energies of small molecules on bare MgO, TiO₂ and ZnO, r²SCAN+rVV10 passed our check. It missed them by 0.12 eV on average (20% of their mean), always binding too strongly, and changes between like cases by 0.08 eV (23%). The other methods' errors in the energies were 9% in rev-vdW-DF2, 17% in RPBE-D3, 24% in HSE06-D3 and 19% in ωB97M-V. None of those adsorbates had Zn, so this case counts as unchecked. In 76 adsorptions of molecules on silicon and, less often, its oxide and nitride, mostly weak ones, the mean differences from our values corrected to CCSD(T) were 8% (0.05 eV) for r²SCAN+rVV10, 10% for rev-vdW-DF2, 12% for ωB97M-V, 15% for RPBE-D3 and 17% for HSE06-D3. In 70 random cases, two searches that were at least as thorough as this one differed by over 0.05 eV in five (by up to 1.2 eV, or about 50%), and in a sixth only one of them found a minimum with the molecule whole. So a lower structure is missed in a few per cent or more. In 25 cases, 1.3 to 2 times the area moved the energy by 0.02 eV on average (1%), and 0.19 at most. In 27 cases on nine crystalline faces, a slab half as thick again moved it by 0.01 eV on average (1%) and 0.08 at most, but on rutile TiO₂(110) the thickness moved it by up to 0.3 eV (12%).", "adsorption_energy_eV": {"r²SCAN+rVV10": -2.2, "rev-vdW-DF2": -1.74, "RPBE-D3": -1.83, "HSE06-D3": -2.33, "ωB97M-V": -2.17}, "agreement": "The 5 functionals agree on the sign. They span 0.59 eV, or 27% of r²SCAN+rVV10's value.", "lower_product_from_another_start": {"about": "So in r²SCAN+rVV10 the whole adsorbate is at best metastable. The barrier to this wasn't calculated and may be high, and other products may lie lower.", "binding": "It is split into C2H5Zn (bonded to the surface's O) and C2H5 (bonded to the surface's Al). Within the adsorbate 1 Zn–C bond opened. Within the slab 2 Al–O bonds formed.", "energy_from_the_same_zero_eV": {"r²SCAN+rVV10": -2.63, "rev-vdW-DF2": -2.16, "RPBE-D3": -2.23, "HSE06-D3": -2.78, "ωB97M-V": -2.59}}, "log10_of_the_desorption_rate_per_s": {"about": "Only an estimate, which takes the binding energy for the barrier. Its prefactor of 1e16 per second is assumed, and could be off by two or three powers of ten. Each 0.1 eV of error in the energy is about another, and r²SCAN+rVV10 mostly binds too strongly, so the true rate is probably higher, and may lie outside the range. A reaction may come first.", "150 °C": {"r²SCAN+rVV10": -10, "range_over_the_functionals": [-12, -5]}, "300 °C": {"r²SCAN+rVV10": -3, "range_over_the_functionals": [-4, 1]}}, "in_r²SCAN+rVV10": {"geometry": {"about": "A bond here is a distance within 0.4 Å of the sum of two covalent radii, or 0.3 Å with H.", "binding": "Its Zn is bonded to 1 Al and 1 O of the surface; 2 of its C are each bonded to 1 Al of the surface.", "bonds_to_the_surface": {"adsorbate Zn (which had bonds to 2 C) to surface O (which had bonds to 3 Al)": {"ang": [1.95], "bond_index_ICOBI": [0.15]}, "adsorbate C (which had bonds to 1 C, 2 H and 1 Zn) to surface Al (which had bonds to 3 O)": {"ang": [2.13, 2.31], "bond_index_ICOBI": [0.51, 0.32]}, "adsorbate Zn (which had bonds to 2 C) to surface Al (which had bonds to 3 O)": {"ang": [2.71], "bond_index_ICOBI": [0.06]}}, "height_of_its_lowest_Zn_over_the_outermost_Al_and_O_ang": 1.65, "its_most_changed_bonds_free_and_adsorbed_ang": {"Zn–C": [[1.93, 2.176], [1.93, 2.017]], "C–H": [[1.096, 1.119], [1.096, 1.111], [1.092, 1.095], [1.096, 1.098]]}, "angles_free_and_adsorbed_deg": {"at its bonded Zn": [[179.8], [125.2]]}, "largest_move_in_the_slab_but_for_H_ang": {"Al": 0.4}, "shortest_distance_to_its_periodic_images_ang": 6.61}, "parts_of_the_energy_eV": {"straining_the_slab": 0.95, "straining_the_adsorbate": 1.39, "joining_the_two_in_those_shapes": -4.54}, "rVV10's_term_within_the_whole_eV": -0.48, "bader_charges_e": {"net_on_the_adsorbate's_atoms": -0.07, "at_its_closest_bonds_before_and_after": {"surface O (which had bonds to 3 Al)": [-1.71, -1.65], "adsorbate Zn (which had bonds to 2 C)": [0.78, 1.09], "adsorbate C (which had bonds to 1 C, 2 H and 1 Zn)": [-0.31, -0.66], "surface Al (which had bonds to 3 O)": [2.55, 2.55]}}, "dipole_of_the_free_adsorbate_debye": 0.04, "shift_of_the_vacuum_level_on_adsorption_eV": -0.48, "structure": {"about": "In Å, from the slab's nearest atom, with z along the outward normal.", "cell_ang": [[12.576, 0.0, 0.0], [-6.288, 10.891, 0.0], [0.0, 0.0, 31.0]], "adsorbate": ["Zn 0.56 -0.55 1.78", "C -1.91 -1.19 3.22", "C -1.30 0.12 2.69", "H -2.53 -1.04 4.12", "H -2.53 -1.67 2.46", "H -1.14 -1.92 3.50", "H -0.69 0.61 3.46", "H -2.12 0.86 2.63", "C 2.82 0.58 3.31", "C 2.32 -0.76 2.74", "H 2.00 1.12 3.80", "H 3.61 0.44 4.06", "H 3.21 1.22 2.52", "H 3.21 -1.36 2.44", "H 1.98 -1.42 3.55"], "nearest_atoms_of_the_slab": ["O 0.00 0.00 0.00", "Al 2.92 -0.98 0.52", "Al -1.56 0.56 0.63", "O 1.63 -2.01 0.04", "O 2.65 0.64 0.04", "O 4.48 -1.56 0.10", "O -2.82 -0.47 0.07", "O -1.81 2.18 0.10", "O -0.90 -2.40 0.11", "O -3.55 -3.12 0.09", "O 3.61 3.08 0.09", "Al 0.25 -1.50 -1.17", "O 5.23 1.06 0.10", "Al 1.16 1.10 -0.86", "Al -2.44 -1.99 -0.77", "O -4.46 1.53 0.11", "O 3.55 -3.99 0.10", "O 0.75 2.58 0.09", "Al -5.14 -2.54 0.18", "Al 2.04 3.68 0.18", "Al 3.84 1.59 -1.07", "O -5.42 -0.88 0.09", "Al -0.66 -4.08 0.11"]}}, "orbital_levels_from_the_vacuum_eV": {"about": "A thin slab's edges differ from a thick crystal's, and may be those of either face. An empty level within 1.2 eV of the vacuum is left out.", "r²SCAN+rVV10": {"clean_slab_over_the_whole_zone": {"highest_filled": -6.63, "lowest_empty": -1.29}, "free_adsorbate": {"highest_filled": -5.64}, "with_the_adsorbate_on_the_mesh": {"highest_filled": -6.09, "shares_of_those_on_the_adsorbate": [0.34]}}, "HSE06": {"clean_slab_over_the_whole_zone": {"highest_filled": -7.37}, "free_adsorbate": {"highest_filled": -6.17}, "with_the_adsorbate_on_the_mesh": {"highest_filled": -6.77, "shares_of_those_on_the_adsorbate": [0.5]}}}, "runs_below": "They are those on the slab with its adsorbate, and any that ran out of memory. The references' had like inputs, and are left out with their warnings. The first steps were stopped after six on purpose, which the DFT code can call a failure.", "run_times": ["run in the DFT code that needed more memory: 34 s on 8 vCPUs (AMD EPYC).", "relaxations with a learned potential, and not DFT (155 atoms): 42 s on one shared H100.", "search for poses with the learned potential PET-MAD-S 1.6.0 and D3 (155 atoms): 2,868 s on 16 vCPUs (AMD EPYC).", "r²SCAN+rVV10 first steps from several poses in the DFT code, 4 runs (155 atoms): 228 to 738 s each on 8 vCPUs (AMD EPYC, Intel Xeon).", "r²SCAN+rVV10 relaxation, 6 runs (155 atoms): 112 to 590 s each on 8 vCPUs (AMD EPYC).", "r²SCAN+rVV10 single point, 3 runs (155 atoms): 181 to 371 s each on 8 vCPUs (AMD EPYC, Intel Xeon).", "rev-vdW-DF2 and RPBE single points, 2 runs (155 atoms): 64 to 68 s each on 8 vCPUs (AMD EPYC).", "HSE06 single point, 2 runs (155 atoms): 14 to 15 s each on one H200.", "ωB97M-V single point, 2 runs (155 atoms): 24 to 34 s each on one H200."]}